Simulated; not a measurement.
{"series": "Si2H6* + Br* → SiH3SiH2* + HBr* on tetragonal MoSi₂(112)", "what_changes": "the layer that covers the face", "about": "These values are gathered from the members' own records, and the series may have further members that aren't given here. A pair of members is compared in the methods that have both. The methods disagree on it if two put it in opposite orders, each by more than any stated margin, and it's otherwise too close to tell if one is within that margin. Signs are counted likewise. A percentage is null where the mean size is within the margin. Agreement between methods doesn't show that they're right.", "quantities": [{"quantity": "the top above the reactants, in eV", "methods_and_checks": ["Plane-wave PAW DFT. rev-vdW-DF2 made the structures and vibrations, from starts that learned potentials proposed, and r²SCAN+rVV10, optB88-vdW and RPBE are single points on those structures. optB88-vdW is close kin to rev-vdW-DF2, so their agreement shows little. RPBE has no dispersion, so it binds large fragments too weakly, to the slab and to each other. A star marks what is adsorbed. Energies are electronic, with no zero-point energy unless they say so. PET-MAD ran with D3 dispersion. A covered cell keeps its whole layer, and no barrier to getting through that is counted. Against 15 barriers of small molecules on Ru, Rh, Ir and NiAl, derived from measurements (three are those of functionals that match molecular beams, one of them RPBE), the mean absolute error was 0.41 eV (46% of the mean size) in rev-vdW-DF2, 0.50 (55%) in r²SCAN+rVV10, 0.35 (39%) in optB88-vdW and 0.16 (18%) in RPBE. On average rev-vdW-DF2 put the 7 from the gas 0.56 eV (77%) too low, the 5 splittings on the surface 0.29 eV (31%) too low and the 3 recombinations 0.28 eV (22%) too high. In rev-vdW-DF2, 29 differences between them of over 0.2 eV (0.87 on average) were 58% off, and 86% had the right sign. So rev-vdW-DF2 missed our pass mark (0.2 eV and 25%, with differences under 50% off and 85% right in sign). RPBE met it. Trends between faces are barely tested. No measured case had a halogen, a precursor or a large ligand, or was on Mo or a silicide. That check is of clean faces. Among spectators only two values were checked, water's binding among O on Ru and CO's barrier to burning among O on Rh (with 0.44 of a layer, against the measured 0.5), and the mean absolute error was 0.18 eV (20% of the mean size) in rev-vdW-DF2, 0.33 (37%) in r²SCAN+rVV10, 0.18 (21%) in optB88-vdW and 0.27 (30%) in RPBE. These are too few for a pass."], "members": [{"member": "none", "rev-vdW-DF2": 1.24, "r²SCAN+rVV10": 1.31, "optB88-vdW": 1.34, "RPBE": 1.45}, {"member": "Br*, 8 in the cell, or 6.5 a nm²", "note": "Its own record lists doubts. ", "rev-vdW-DF2": 2.09, "r²SCAN+rVV10": 2.11, "optB88-vdW": 2.34, "RPBE": 2.78}], "agreement": {"margin": 0.05, "all methods but RPBE": {"on_each_member's_sign": {"agree": 2, "disagree": 0}, "on_each_pair's_order": {"agree": 1, "disagree": 0}}, "all methods": {"on_each_member's_sign": {"agree": 2, "disagree": 0}, "on_each_pair's_order": {"agree": 1, "disagree": 0}}, "r²SCAN+rVV10 against rev-vdW-DF2": {"on_each_member's_sign": {"agree": 2, "disagree": 0}, "on_each_pair's_order": {"agree": 1, "disagree": 0}, "mean_difference": 0.045, "mean_absolute_difference_as_percent_of_the_mean_size": 2.7, "mean_absolute_difference_in_changes_between_members_as_percent_of_their_mean_size": 5.9}, "optB88-vdW against rev-vdW-DF2": {"on_each_member's_sign": {"agree": 2, "disagree": 0}, "on_each_pair's_order": {"agree": 1, "disagree": 0}, "mean_difference": 0.175, "mean_absolute_difference_as_percent_of_the_mean_size": 10.5, "mean_absolute_difference_in_changes_between_members_as_percent_of_their_mean_size": 17.6}, "RPBE against rev-vdW-DF2": {"on_each_member's_sign": {"agree": 2, "disagree": 0}, "on_each_pair's_order": {"agree": 1, "disagree": 0}, "mean_difference": 0.45, "mean_absolute_difference_as_percent_of_the_mean_size": 27.0, "mean_absolute_difference_in_changes_between_members_as_percent_of_their_mean_size": 56.5}}}]}